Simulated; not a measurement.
{"formula": "Tl3Np2PuSe6", "space_group": "C2/m", "property": "relaxed structure and formation energy", "method": {"name": "r²SCAN+rVV10", "program": "dft", "known_error": "On compounds of Pa to Cm in our tests, with or without rVV10, it missed over 50 measured formation enthalpies by 0.07 to 0.08 eV per atom and 147 volumes by 2.2% on average."}, "notes": ["A learned potential took the relaxation's first steps, and DFT finished it. No distortion of lower symmetry was looked for, except any that an order of spins or orbitals brings, so the crystal may be unstable against one.", "The hull is built from a list of measured and predicted phases of these elements, in the same method. Most of those were relaxed by a learned potential and then loosely by DFT, which in a few left the potential's cell as it was.", "In our tests the cohesive energies of Th to Cm missed by up to 1 eV per atom.", "Without spin–orbit coupling, which lowers free atoms of Tl, Pb, Bi and Po, the cohesive energy is too high.", "The density takes Pu's mass number as 244.", "A label such as Tl1 counts that element's sites, in the structure's order.", "Our list of phases has no other structure of this formula, so none was compared.", "A partly filled 5f shell has several states in r²SCAN, and a calculation can end in one that is up to 0.1 eV per atom above the lowest, with another gap and another ranking of the magnetic orders.", "The moments on neptunium and plutonium are the spins alone, without the orbital moment, which opposes the spin and is usually as large or larger. The real moments on neptunium and plutonium, and their order, may be quite different, or they may vanish. With five 5f electrons plutonium's real moment is about 1 μB at most, and with six it is zero, so a larger spin here doesn't mean a larger real moment.", "Neptunium and plutonium have no stable isotopes, so this crystal is radioactive.", "r²SCAN+rVV10 can choose the wrong magnetic order, or give one to a crystal that really has none."], "values": {"formation_energy_eV_per_atom": -1.38, "energy_above_hull_meV_per_atom": 0, "cohesive_energy_eV_per_atom": 4.45, "band_gap_eV": 0.48, "gap_is_direct": false, "least_direct_gap_eV": 0.58, "density_g_per_cm3": 8.33, "volume_Å3_per_atom": 29.98, "magnetic_order": "antiferromagnetic", "kind_of_order_is_decided_in_this_method": true, "net_moment_μB_per_formula_unit": 0.0, "dimensions_of_bonding": 3, "is_polar": false, "nearest_neighbours_Å": {"Np–Se": 2.93, "Pu–Se": 2.93, "Tl–Se": 3.3}, "neighbours": {"Tl1": "6 Se at 3.31 Å [TlSe₆ octahedron, angles 80 to 100°]", "Tl2": "6 Se (2 at 3.30, 2 at 3.31 and 2 at 3.32 Å) [TlSe₆ octahedron, angles 80 to 100°]", "Np": "6 Se (2 at 2.93 and 4 at 2.94 Å) [NpSe₆ octahedron, angles 86 to 94°]", "Pu": "6 Se at 2.93 Å [PuSe₆ octahedron, angles 87 to 93°]", "Se1": "1 Pu at 2.93 Å, 2 Np at 2.94 Å and 3 Tl (2 at 3.30 and 1 at 3.31 Å)", "Se2": "1 Pu at 2.93 Å, 2 Np at 2.93 and 2.94 Å and 3 Tl (2 at 3.31 and 1 at 3.32 Å)"}, "lowest_mixture_of_other_formulas": [{"formula": "Tl2NpPuSe4", "space_group": "P2/m", "share_of_atoms": 0.667, "formation_energy_eV_per_atom": -1.386, "structure_is_from": "Alexandria"}, {"formula": "TlNpSe2", "space_group": "R-3m", "share_of_atoms": 0.333, "formation_energy_eV_per_atom": -1.367, "structure_is_from": "OQMD"}], "energy_above_that_mixture_meV_per_atom": 0}, "structure": {"cell": {"a": 7.349, "b": 12.831, "c": 8.024, "beta": 108}, "sites": [["Tl", "2a", 0, 0, 0], ["Tl", "4g", 0, 0.3339, 0], ["Np", "4h", 0, 0.1667, 0.5], ["Pu", "2d", 0, 0.5, 0.5], ["Se", "4i", 0.2373, 0, 0.7097], ["Se", "8j", 0.2363, 0.3336, 0.7098]], "relaxed_in": "r²SCAN+rVV10", "before_relaxation": {"source": "a calculated one from the Alexandria database", "space_group": "C2/m", "cell": {"a": 7.321, "b": 12.679, "c": 8.113, "beta": 107.5}, "sites": [["Tl", "2a", 0, 0, 0], ["Tl", "4g", 0, 0.3345, 0], ["Np", "4h", 0, 0.1668, 0.5], ["Pu", "2d", 0, 0.5, 0.5], ["Se", "4i", 0.2301, 0, 0.7019], ["Se", "8j", 0.2364, 0.3314, 0.7032]]}}, "notes_on_the_results": {"notes": ["Through its 6 Se, each Tl shares edges with 6 Tl, 4 Np and 2 Pu, and corners with 4 Np and 2 Pu. Through its 6 Se, Np shares edges with 6 Tl, 3 Np and 3 Pu, and corners with 6 Tl. Through its 6 Se, Pu shares edges with 6 Tl and 6 Np, and corners with 6 Tl.", "The formation energy is relative to hcp Tl, α-Np, distorted δ-Pu (not its usual form, antiferromagnetic in r²SCAN+rVV10, unlike the real metal) and trigonal Se.", "Its gap is called direct or indirect in the zone of the magnetic cell, which is twice as large as the crystal's primitive cell and folds its bands. r²SCAN puts the filled 5f levels of neptunium and plutonium too high and the empty ones too low, so the real gap may be much wider than r²SCAN's. The calculation leaves out spin–orbit coupling, which may narrow or close its gap. In our tests on 202 insulators with thallium, it took 0.15 eV off the gap in the median, and up to 1.0.", "Its bands and formation energy have no values with spin–orbit coupling, since the further runs for that didn't find the crystal's gap again, even without the coupling. In r²SCAN+rVV10 their gaps are 0.37 eV with it and 0.62 eV without it, on their own k-mesh."]}, "run_times": {"relaxation_and_ground_state": ["The learned potential PET-OMat, first guess at the structure, which DFT may not use (12 atoms): 9 s on 4 vCPUs (Intel Xeon).", "r²SCAN+rVV10 single point (12 atoms, 30 k-points, spin-polarised): 10 min on 4 vCPUs (Intel Xeon).", "r²SCAN+rVV10 single point, 15 runs (spin-polarised, light settings): from 69 s (12 atoms, 135 k-points) to 8.4 min (24 atoms, 80 k-points) on 16 vCPUs, summing to 51 min.", "r²SCAN+rVV10 single point, 2 runs (spin-polarised, light settings): 23 min (24 atoms, 90 k-points) and 89 min (48 atoms, 48 k-points) on 32 vCPUs (Intel Xeon).", "r²SCAN+rVV10 relaxation, with its SCF unconverged, 4 runs (spin-polarised): from 3.9 min (12 atoms, 108 k-points) to 11 min (24 atoms, 120 k-points) on 16 vCPUs (Intel Xeon), summing to 29 min.", "r²SCAN+rVV10 relaxation, 2 runs (spin-polarised): 6.9 min (24 atoms, 30 k-points, 6 steps) and 34 min (12 atoms, 108 k-points, 9 steps) on 16 vCPUs (Intel Xeon).", "r²SCAN+rVV10 relaxation, 3 runs (spin-polarised): from 14 min (12 atoms, 240 k-points, 2 steps) to 29 min (24 atoms, 120 k-points, 4 steps) on 32 vCPUs (Intel Xeon), summing to 62 min.", "r²SCAN+rVV10 single point, with its SCF unconverged (48 atoms, 48 k-points, spin-polarised, light settings): 42 min on 16 vCPUs (Intel Xeon).", "r²SCAN+rVV10 single point with band energies, with its SCF unconverged, 2 runs (24 atoms, 120 k-points, spin-polarised): 8.3 min (bands at 75 k-points) and 15 min (bands at 31 k-points) on 16 vCPUs (Intel Xeon).", "r²SCAN+rVV10 single point with band energies, 2 runs (24 atoms, 120 k-points, spin-polarised): 10 min (bands at 31 k-points) and 18 min (bands at 75 k-points) on 32 vCPUs.", "r²SCAN+rVV10 single point with band energies (24 atoms, 24 k-points, bands at 10 k-points, spin-polarised): 16 min on 16 vCPUs (Intel Xeon).", "r²SCAN+rVV10+SOC single point with band energies (24 atoms, 24 k-points, bands at 10 k-points): 49 min on 16 vCPUs (Intel Xeon).", "Together these used 176 vCPU-hours."]}}